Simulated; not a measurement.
{"film": "amorphous In–Ga–Zn oxide (In:Ga:Zn = 2:3:1)", "defect": "an oxygen vacancy", "method": "Plane-wave PAW DFT in VASP 6.6.1, with the potentials In_d, Ga_d_GW, Zn, O and H, at 450 eV, in a periodic amorphous cell of about 72 metal atoms, made self-consistent at the one k-point (¼, ¼, ¼). Each run begins with a rough one in PBEsol, which in a charged cell gives a BRMIX warning, as it starts from neutral atoms. Every run is a single point at a structure that r²SCAN relaxed in our DFT code, in a cell that a learned potential had quenched. A defect's structure is a minimum from a search about one site. It needn't be the lowest there, nor its charge the stable one. The cell has one defect for about 100 O, and a uniform background cancels any charge. Its O are matched to the perfect film's by the least movement, which also names any vacant site, and a distance from the defect is from the nearest of that site and its H. r²SCAN and LAK are meta-GGAs, and HSE06 is a screened hybrid. A hyperfine coupling, as ESR or ENDOR sees it, is between the cell's one unpaired electron and a nucleus, with the atoms at rest, scalar relativity and no spin–orbit coupling. It has an isotropic (Fermi contact) part and a dipolar one, and its principal values include both. The core's polarisation is included for O, and left out for the metals. The nuclear g-factors are 5.586 for ¹H, −0.758 for ¹⁷O, 1.231 for ¹¹⁵In, 1.344 for ⁶⁹Ga and 0.350 for ⁶⁷Zn, from PySCF's table. An atom's spin is that within its own sphere, so the atoms' spins add up to less than one, and H's small sphere holds only about 37% of a neutral H atom's. The spread is the share of the atoms over which the spin lies, by the participation ratio of their spins' sizes. The pattern's standard deviation is that in field of all the ESR lines together, resolved splittings included, from the couplings of all the cell's In, Ga and H, taken as those isotopes, over all directions, at a g of 2 and in a much greater field. It isn't one line's width, and where one nucleus gives most of it, ESR may see separate lines. In, Ga and Zn count as bonded to O within 2.65, 2.35 and 2.5 Å, and to H within 2.45, 2.2 and 2.25, and H to O within 1.3.", "film's_making": "The film is modelled by 8 cubic, periodic and stoichiometric cells of 174 atoms, with no surface and no hydrogen of their own. A learned potential cooled each from a melt, at 10 K/ps from 1,900 to 700 K, at no pressure. r²SCAN relaxed the cells to zero pressure, though a cube keeps a shear stress of about 1 GPa, and aged them: it put a vacancy (neutral, and +2) or a proton at each O, or a hydride beside each metal atom, relaxed, undid that and relaxed again, and kept any form that was over 0.04 eV lower with no O–O or metal–metal bond. A wider search can still find lower ones. A sputtered or ALD film isn't made so, and its structure may differ.", "known_errors": "Such a form is almost never the stable one, and many sites have none. Of about 2,100, 99% lay over the mean of the two neighbouring charges in HSE06, and a neutral H atom by 1.7 to 3.2 eV. In eight small radicals in r²SCAN, each element's largest principal values were on average within 3% of those of PySCF with all electrons. In another, whose spin lies in a p orbital of O, r²SCAN's isotropic part there was 50% too large, and HSE06's 4%. At a Zn with spin in its d shell, the core's term that is left out can exceed the isotropic coupling. In six defects' cells in r²SCAN, four k-points moved the largest isotropic coupling by at most 3%, though in three the gap closed, so a larger cell, which wasn't tried, might not hold the electron so. LAK's and HSE06's values are at r²SCAN's structure, and would differ at their own. No second code has repeated a film.", "lab_check": "Against the largest principal values at ten nuclei, of interstitial Zn in ZnSe, H in CaF₂, muonium in MgO and the radicals ZnH, GaO and InO, HSE06's median miss was 5%, with eight within 30%, which passes our bars of 15% and three quarters. r²SCAN's was 5%, and LAK's 6%. But the only Ga and In among them, in GaO and InO, were 46 and 68% too small in HSE06, 30 and 44% in r²SCAN, and 10 and 12% in LAK. We found no measured coupling of a vacancy, or in a film.", "series": "Hyperfine couplings: oxygen vacancies in amorphous In–Ga–Zn oxide (In:Ga:Zn = 2:3:1)", "cell": {"name": "cell 8, site 164, from a later search", "atoms_with_no_defect": "In24 Ga36 Zn12 O102", "side_Å": 12.92, "film's_density_g/cm³": 5.81}, "charge": "+1", "metals_about_the_vacant_site_in_the_perfect_film": "In2Ga", "atoms_within_4_Å_of_the_defect_or_described_below,_by_their_numbers_in_this_cell,_xyz_in_Å": "the vacant site: 0.00 0.00 0.00; Ga 40: -0.87 1.46 0.60; O 147: 1.65 -1.48 0.04; O 138: -2.35 0.38 0.43; In 13: 0.72 -1.19 2.03; In 0: 0.75 -1.40 -1.94; O 87: -0.17 2.50 -0.87; O 130: 2.48 1.40 -0.05; Zn 60: -2.57 -1.34 -0.45; O 140: -1.09 -2.33 -1.42; O 74: -0.89 -2.40 1.48; Ga 39: 1.52 2.06 -1.52; O 101: 1.54 0.59 -2.57; O 91: 0.39 0.67 3.02; Ga 31: 3.23 -0.35 0.18; O 121: 2.76 -0.30 2.10; O 115: -1.27 3.07 1.40; Ga 34: -0.85 -3.51 -0.01; O 152: -0.42 -0.73 -3.63; O 100: -3.25 -0.74 -2.12; In 7: -0.43 0.96 4.86; In 3: 2.42 1.35 3.34", "about_this_form": ["In r²SCAN this form's highest filled level lies over the conduction edge or within 0.6 eV of it, so in a larger cell the band may take its electrons."], "electrons": "one more than O²⁻, OH⁻, H⁻ and H₂ need", "spin's_spread": {"r²SCAN": 0.036, "LAK": 0.035, "HSE06": 0.03}, "atom_with_the_most_spin_in_its_sphere": {"r²SCAN": "Ga 40", "LAK": "Ga 40", "HSE06": "Ga 40"}, "nuclei,_which_are_any_H_and_the_atoms_with_the_most_spin_or_contact_density": [{"nucleus": "⁶⁹Ga of atom 40", "neighbours": "O at 1.84, 1.84 and 1.94 Å; nearest metal Ga at 3.14 Å", "from_the_defect_Å": 1.8, "in_the_perfect_film": "O at 1.81, 1.83, 1.85 and 1.92 Å; nearest metal Ga at 3.14 Å", "moved_from_there_Å": 0.38, "spin_in_s,_p_and_d": {"r²SCAN": "0.131 0.098 0.004", "LAK": "0.139 0.099 0.003", "HSE06": "0.137 0.100 0.008"}, "isotropic_coupling_MHz": {"r²SCAN": 2572, "LAK": 2762, "HSE06": 2669}, "principal_values_MHz": {"r²SCAN": [2510, 2513, 2693], "LAK": [2694, 2696, 2895], "HSE06": [2604, 2607, 2796]}}, {"nucleus": "¹⁷O of atom 138", "neighbours_(and_how_many_O_each_metal_has)": "Ga at 1.83 Å (4 O), Ga at 1.84 Å (3 O), Zn at 1.95 Å (4 O)", "from_the_defect_Å": 2.42, "in_the_perfect_film": "Ga at 1.79 Å (4 O), Ga at 1.83 Å (4 O), Zn at 1.95 Å (4 O)", "moved_from_there_Å": 0.39, "spin_in_s,_p_and_d": {"r²SCAN": "0.011 0.044 0.000", "LAK": "0.012 0.050 0.000", "HSE06": "0.012 0.043 0.000"}, "isotropic_coupling_MHz": {"r²SCAN": -104, "LAK": -108, "HSE06": -109}, "principal_values_MHz": {"r²SCAN": [-95, -96, -123], "LAK": [-99, -99, -127], "HSE06": [-100, -100, -128]}}, {"nucleus": "¹⁷O of atom 87", "neighbours_(and_how_many_O_each_metal_has)": "Ga at 1.86 Å (4 O), Ga at 1.91 Å (4 O), Ga at 1.94 Å (3 O)", "from_the_defect_Å": 2.65, "in_the_perfect_film": "Ga at 1.87 Å (4 O), Ga at 1.87 Å (4 O), Ga at 1.92 Å (4 O)", "moved_from_there_Å": 0.16, "spin_in_s,_p_and_d": {"r²SCAN": "0.008 0.039 0.000", "LAK": "0.008 0.044 0.000", "HSE06": "0.009 0.038 0.000"}, "isotropic_coupling_MHz": {"r²SCAN": -77.9, "LAK": -79.4, "HSE06": -79.9}, "principal_values_MHz": {"r²SCAN": [-69.7, -69.9, -93.9], "LAK": [-71.1, -71.4, -95.8], "HSE06": [-71.3, -71.9, -96.5]}}, {"nucleus": "¹¹⁵In of atom 13", "neighbours": "O at 2.08, 2.13, 2.16, 2.22 and 2.22 Å; nearest metal Zn at 3.22 Å", "from_the_defect_Å": 2.46, "in_the_perfect_film": "O at 2.10, 2.16, 2.18, 2.21, 2.25 and 2.30 Å; nearest metal Ga at 3.13 Å", "moved_from_there_Å": 0.3, "spin_in_s,_p_and_d": {"r²SCAN": "0.013 0.005 0.004", "LAK": "0.011 0.004 0.004", "HSE06": "0.016 0.007 0.004"}, "isotropic_coupling_MHz": {"r²SCAN": 403, "LAK": 318, "HSE06": 436}, "principal_values_MHz": {"r²SCAN": [394, 395, 421], "LAK": [308, 310, 337], "HSE06": [425, 426, 458]}}, {"nucleus": "¹¹⁵In of atom 7", "neighbours": "O at 2.04, 2.06, 2.06, 2.13 and 2.64 Å; nearest metal Zn at 2.81 Å", "from_the_defect_Å": 4.97, "in_the_perfect_film": "O at 2.01, 2.06, 2.08, 2.16 and 2.58 Å; nearest metal Zn at 2.79 Å", "moved_from_there_Å": 0.04, "spin_in_s,_p_and_d": {"r²SCAN": "0.010 0.005 0.000", "LAK": "0.009 0.005 0.000", "HSE06": "0.011 0.005 0.000"}, "isotropic_coupling_MHz": {"r²SCAN": 306, "LAK": 264, "HSE06": 299}, "principal_values_MHz": {"r²SCAN": [300, 301, 316], "LAK": [259, 259, 275], "HSE06": [293, 293, 310]}}, {"nucleus": "¹¹⁵In of atom 3", "neighbours": "O at 2.08, 2.09, 2.11, 2.16 and 2.17 Å; nearest metal Ga at 3.10 Å", "from_the_defect_Å": 4.34, "in_the_perfect_film": "O at 2.09, 2.09, 2.12, 2.13 and 2.17 Å; nearest metal Ga at 3.13 Å", "moved_from_there_Å": 0.04, "spin_in_s,_p_and_d": {"r²SCAN": "0.004 0.001 0.000", "LAK": "0.004 0.001 0.000", "HSE06": "0.004 0.001 0.000"}, "isotropic_coupling_MHz": {"r²SCAN": 129, "LAK": 102, "HSE06": 118}, "principal_values_MHz": {"r²SCAN": [127, 127, 132], "LAK": [101, 101, 106], "HSE06": [116, 117, 122]}}], "ESR_pattern's_standard_deviation_mT": {"whole": {"r²SCAN": 116.9, "LAK": 119.3, "HSE06": 120.9}, "without_the_nucleus_that_adds_most": {"r²SCAN": 55.6, "LAK": 45.2, "HSE06": 56.9}}, "run_times": ["r²SCAN single point with spin, and hyperfine couplings, in VASP (173 atoms): 1,846 s on 16 vCPUs (Intel Xeon).", "LAK single point with spin, and hyperfine couplings, in VASP (173 atoms): 1,892 s on 16 vCPUs (Intel Xeon).", "HSE06 single point with spin, and hyperfine couplings, in VASP (173 atoms): 4,188 s on 32 vCPUs (AMD EPYC)."]}